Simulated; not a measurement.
{"material": "amorphous Ga₀.₉Sc₀.₁O₀.₉₁N₀.₃₉ on 4H-SiC", "family": "amorphous insulators on GaN and silicon carbide", "design": {"channel": "4H-SiC", "host": "Ga", "guest": "Sc", "share": 0.1, "nitrogen": 0.3}, "what": "one cell of amorphous Ga₀.₉Sc₀.₁O₀.₉₁N₀.₃₉", "formula": "Ga50Sc6N22O51", "method": "Quenched from the melt with the learned potential PET-MAD, which also gave the vibrations, and relaxed with its cell in r²SCAN (our DFT code). The gap with vibrations is from one snapshot, so its difference from the gap at rest is noisy. A gap is at Γ. It passes over one filled level for every 20 anions, and up to as many empty ones that are spread over fewer than ten atoms. The optical permittivity is from r²SCAN in VASP.", "check_against_measurements": {"summary": "Barriers for holes were compared with 18 photoemission values from three groups, mostly of simple oxides on GaN. A change of insulator within one group's values was 0.63 eV off, against 1.03 eV for predicting no change, but among the metal oxides alone it was hardly better than predicting no change. Barriers for electrons failed the same check (1.6 eV off, no better than no change), and oxynitrides, the interface's own dipole and the other properties are unchecked.", "properties": {"barrier for holes": {"bar": "missed, with an error in a change of 0.63 eV, where 0.5 was allowed and predicting no change gives 1.03", "least_change_taken_as_resolved": "0.65 eV"}}, "failed": {"barrier for electrons": "an error in a change of 1.63 eV, against a bar of 0.50 and 1.60 for predicting no change"}}, "known_limit": "Against 12 measured cases on GaN and SiC, ten of this method's conduction edges were within about 0.8 eV, as often high as low. MgO's was about 3 eV too low, and that of an oxide of Al and Ti 1.5 eV too high. So a change in the barrier for electrons between insulators was no better than predicting none.", "caveats": ["By our own rule, a cell is partly crystallised if its cations' strongest Bragg peak is over half a perfect crystal's. Glassy ones have 0.15 to 0.4 of it, and some lie between.", "The hybrid's gaps of these glasses can miss those of real films by about 2 eV either way. Silica's is 9.9 eV against a measured 8.9 (Afanas'ev and Stesmans, 2000), and MgO's barriers on GaN are 2.3 eV for holes and 0.1 for electrons, against a measured 1.2 and 2.8 (Supardan and colleagues, 2019)."], "quench_ps": 14.7, "partly_crystallised": false, "density_g_cm3": 5.059, "optical_permittivity_zz": 4.258, "gap_ev": {"r2scan": 2.066, "hse06": 2.998, "dielectric_dependent_pbe0": 3.597, "dielectric_dependent_pbe0_with_vibrations": 3.463}, "cations": {"Ga": {"anions_around": 4.18, "median_bond_angstrom": 1.902}, "Sc": {"anions_around": 5.667, "median_bond_angstrom": 2.163}}, "largest_force_left_ev_angstrom": 0.016, "structure_from_learned_potential": {"lattice_angstrom": [[11.684, 0.0, 0.0], [0.0, 11.684, 0.0], [0.0, 0.0, 11.684]], "sites_fractional": [["O", 0.3465, 0.4469, 0.7796], ["O", 0.3661, 0.2487, 0.1982], ["O", 0.2456, 0.0379, 0.2036], ["O", 0.2535, 0.6742, 0.6513], ["Ga", 0.7701, 0.6095, 0.4897], ["O", 0.3386, 0.9172, 0.5801], ["O", 0.2816, 0.7582, 0.2635], ["Sc", 0.3988, 0.2083, 0.3966], ["O", 0.7178, 0.7009, 0.9175], ["Ga", 0.0338, 0.8243, 0.1281], ["Sc", 0.8667, 0.1345, 0.2866], ["Ga", 0.291, 0.5379, 0.5639], ["Ga", 0.2338, 0.4801, 0.3122], ["Ga", 0.1678, 0.7433, 0.3736], ["Ga", 0.7833, 0.8111, 0.0099], ["Ga", 0.0977, 0.2679, 0.4335], ["N", 0.6914, 0.8867, 0.7345], ["O", 0.0475, 0.2914, 0.7788], ["Ga", 0.9124, 0.367, 0.8161], ["Ga", 0.5011, 0.1889, 0.691], ["O", 0.0664, 0.1787, 0.3034], ["O", 0.38, 0.8461, 0.0726], ["O", 0.9566, 0.3869, 0.9895], ["N", 0.683, 0.4393, 0.0005], ["Ga", 0.9267, 0.8346, 0.4131], ["Ga", 0.7118, 0.2605, 0.742], ["O", 0.9104, 0.0823, 0.7228], ["Sc", 0.5566, 0.4641, 0.4004], ["O", 0.783, 0.5538, 0.19], ["O", 0.0849, 0.5279, 0.756], ["N", 0.4555, 0.5123, 0.563], ["Ga", 0.2201, 0.9963, 0.5156], ["O", 0.5718, 0.2173, 0.3774], ["O", 0.9184, 0.5863, 0.5714], ["Ga", 0.8186, 0.4376, 0.2966], ["Ga", 0.9498, 0.6098, 0.7251], ["O", 0.2764, 0.8797, 0.8203], ["N", 0.4824, 0.8945, 0.288], ["N", 0.3195, 0.0826, 0.985], ["O", 0.2004, 0.4039, 0.9306], ["Ga", 0.5655, 0.3373, 0.9511], ["Ga", 0.0596, 0.1303, 0.7818], ["O", 0.2105, 0.3869, 0.6144], ["O", 0.1226, 0.8048, 0.998], ["N", 0.5805, 0.4082, 0.227], ["O", 0.0376, 0.7507, 0.268], ["Ga", 0.6173, 0.735, 0.7748], ["O", 0.9564, 0.5271, 0.3173], ["Ga", 0.5247, 0.6664, 0.5468], ["N", 0.8064, 0.2933, 0.2256], ["N", 0.8789, 0.9102, 0.9257], ["O", 0.3597, 0.0555, 0.4257], ["Ga", 0.1002, 0.3673, 0.0413], ["O", 0.8272, 0.3424, 0.6713], ["Ga", 0.5339, 0.8028, 0.0406], ["O", 0.5245, 0.829, 0.8869], ["O", 0.5912, 0.5691, 0.7908], ["Ga", 0.8933, 0.6576, 0.2423], ["O", 0.5874, 0.6195, 0.3735], ["N", 0.7461, 0.4508, 0.4431], ["Ga", 0.3195, 0.0429, 0.8311], ["Ga", 0.4939, 0.4615, 0.7158], ["Sc", 0.9389, 0.0511, 0.5501], ["O", 0.6465, 0.1715, 0.6237], ["N", 0.6606, 0.908, 0.0834], ["O", 0.954, 0.9879, 0.3668], ["Ga", 0.3308, 0.5, 0.9286], ["Ga", 0.3416, 0.806, 0.6888], ["O", 0.5487, 0.6669, 0.1258], ["N", 0.8308, 0.1736, 0.4629], ["Ga", 0.7171, 0.545, 0.8864], ["Ga", 0.4556, 0.9162, 0.4546], ["O", 0.1254, 0.2144, 0.0822], ["Sc", 0.8161, 0.3123, 0.0439], ["N", 0.3832, 0.5155, 0.2851], ["Ga", 0.0975, 0.0136, 0.2847], ["Ga", 0.6197, 0.9452, 0.2374], ["O", 0.8916, 0.7503, 0.1092], ["Ga", 0.2834, 0.793, 0.9614], ["Ga", 0.1719, 0.0625, 0.0453], ["Ga", 0.4205, 0.1588, 0.0705], ["N", 0.0364, 0.9853, 0.1367], ["O", 0.994, 0.3703, 0.4823], ["O", 0.7085, 0.0621, 0.2852], ["N", 0.0727, 0.0347, 0.9083], ["Ga", 0.4281, 0.4086, 0.1781], ["O", 0.8258, 0.1256, 0.0707], ["O", 0.43, 0.4104, 0.0162], ["Ga", 0.0184, 0.8304, 0.6232], ["Ga", 0.1746, 0.6556, 0.7899], ["O", 0.8582, 0.5212, 0.816], ["Ga", 0.6422, 0.2594, 0.2302], ["Ga", 0.2574, 0.2353, 0.6213], ["O", 0.0515, 0.7571, 0.4862], ["N", 0.2814, 0.6467, 0.9083], ["O", 0.4051, 0.241, 0.5715], ["Ga", 0.6381, 0.5308, 0.1319], ["N", 0.4538, 0.0557, 0.7541], ["Ga", 0.9414, 0.0352, 0.0141], ["N", 0.6799, 0.6967, 0.5874], ["O", 0.6828, 0.0679, 0.8695], ["N", 0.1812, 0.5708, 0.436], ["O", 0.8224, 0.723, 0.3708], ["O", 0.4284, 0.7539, 0.4558], ["O", 0.0932, 0.9699, 0.6154], ["N", 0.5801, 0.197, 0.0716], ["O", 0.801, 0.2667, 0.874], ["Ga", 0.6734, 0.1173, 0.468], ["Ga", 0.7136, 0.856, 0.5785], ["Ga", 0.0346, 0.8711, 0.8785], ["O", 0.6138, 0.9635, 0.4923], ["Ga", 0.5679, 0.9641, 0.802], ["N", 0.5595, 0.3187, 0.7846], ["N", 0.0335, 0.7516, 0.7636], ["O", 0.2399, 0.3126, 0.3721], ["O", 0.4847, 0.7517, 0.6828], ["O", 0.1608, 0.4077, 0.1856], ["N", 0.8724, 0.8896, 0.5605], ["O", 0.1521, 0.1552, 0.5285], ["O", 0.1774, 0.9178, 0.3846], ["Ga", 0.3352, 0.9057, 0.2205], ["Ga", 0.8054, 0.9815, 0.7977], ["O", 0.2211, 0.1483, 0.7483], ["Sc", 0.4515, 0.6894, 0.2899], ["Ga", 0.8339, 0.3303, 0.5148], ["Ga", 0.199, 0.2491, 0.2185], ["Ga", 0.1745, 0.3975, 0.7725], ["Ga", 0.0242, 0.5322, 0.4634], ["Ga", 0.6789, 0.0691, 0.0266]]}, "structure_after_r2scan": {"lattice_angstrom": [[11.665, 0.058, -0.218], [0.058, 11.344, 0.096], [-0.218, 0.096, 12.109]], "sites_fractional": [["O", 0.3494, 0.4389, 0.7862], ["O", 0.3696, 0.2482, 0.1915], ["O", 0.245, 0.047, 0.207], ["O", 0.2482, 0.6744, 0.6524], ["Ga", 0.7406, 0.6183, 0.4532], ["O", 0.3367, 0.9151, 0.5777], ["O", 0.2867, 0.7627, 0.2684], ["Sc", 0.3957, 0.2136, 0.4158], ["O", 0.7082, 0.701, 0.9315], ["Ga", 0.0457, 0.8088, 0.1198], ["Sc", 0.8578, 0.1398, 0.3033], ["Ga", 0.2889, 0.5377, 0.5647], ["Ga", 0.2362, 0.4797, 0.3127], ["Ga", 0.1669, 0.7419, 0.3683], ["Ga", 0.7841, 0.81, 0.0162], ["Ga", 0.0967, 0.2647, 0.424], ["N", 0.6858, 0.8808, 0.7365], ["O", 0.0473, 0.2944, 0.7829], ["Ga", 0.9182, 0.3765, 0.8203], ["Ga", 0.4991, 0.1958, 0.7], ["O", 0.0572, 0.1747, 0.302], ["O", 0.3778, 0.8458, 0.0741], ["O", 0.9655, 0.3973, 0.9866], ["N", 0.6885, 0.4377, 0.0038], ["Ga", 0.9096, 0.839, 0.4165], ["Ga", 0.7164, 0.2677, 0.7471], ["O", 0.9097, 0.0743, 0.7268], ["Sc", 0.5628, 0.443, 0.3949], ["O", 0.7852, 0.5545, 0.1929], ["O", 0.083, 0.5261, 0.7711], ["N", 0.4541, 0.5125, 0.5692], ["Ga", 0.2182, 0.9931, 0.5081], ["O", 0.5617, 0.2443, 0.4169], ["O", 0.9269, 0.5821, 0.5738], ["Ga", 0.8232, 0.4334, 0.297], ["Ga", 0.9487, 0.6087, 0.7198], ["O", 0.2738, 0.882, 0.8194], ["N", 0.488, 0.898, 0.2845], ["N", 0.3163, 0.0826, 0.9852], ["O", 0.2086, 0.3962, 0.9336], ["Ga", 0.5695, 0.3372, 0.9502], ["Ga", 0.0554, 0.1326, 0.792], ["O", 0.2074, 0.392, 0.6226], ["O", 0.1238, 0.7923, 0.99], ["N", 0.5856, 0.3998, 0.2243], ["O", 0.0543, 0.7279, 0.2519], ["Ga", 0.6055, 0.7389, 0.7942], ["O", 0.9598, 0.5228, 0.3234], ["Ga", 0.5213, 0.6679, 0.559], ["N", 0.8158, 0.2942, 0.2158], ["N", 0.8779, 0.9035, 0.9269], ["O", 0.3611, 0.0522, 0.4215], ["Ga", 0.1094, 0.3719, 0.0423], ["O", 0.8303, 0.345, 0.6733], ["Ga", 0.5328, 0.8035, 0.0442], ["O", 0.5202, 0.8361, 0.894], ["O", 0.5934, 0.5718, 0.7949], ["Ga", 0.9021, 0.6561, 0.241], ["O", 0.5962, 0.6092, 0.3638], ["N", 0.7499, 0.4483, 0.4351], ["Ga", 0.3159, 0.0458, 0.8357], ["Ga", 0.4917, 0.4649, 0.7198], ["Sc", 0.9357, 0.0533, 0.5645], ["O", 0.6459, 0.1694, 0.6414], ["N", 0.662, 0.9096, 0.085], ["O", 0.9364, 0.9797, 0.3439], ["Ga", 0.3357, 0.4967, 0.9285], ["Ga", 0.3373, 0.8104, 0.6915], ["O", 0.546, 0.6639, 0.1281], ["N", 0.8241, 0.1753, 0.4703], ["Ga", 0.7208, 0.5449, 0.8917], ["Ga", 0.461, 0.919, 0.4475], ["O", 0.1212, 0.2133, 0.0857], ["Sc", 0.8317, 0.314, 0.0416], ["N", 0.3888, 0.5064, 0.2906], ["Ga", 0.0864, 0.0084, 0.2769], ["Ga", 0.6172, 0.9563, 0.2286], ["O", 0.8971, 0.7456, 0.1075], ["Ga", 0.2852, 0.7938, 0.9588], ["Ga", 0.1719, 0.0608, 0.0461], ["Ga", 0.4178, 0.1656, 0.066], ["N", 0.0476, 0.9738, 0.129], ["O", 0.9991, 0.3656, 0.4849], ["O", 0.6862, 0.0948, 0.267], ["N", 0.0698, 0.0325, 0.9122], ["Ga", 0.4301, 0.4067, 0.1783], ["O", 0.8273, 0.1237, 0.0628], ["O", 0.4377, 0.4111, 0.0194], ["Ga", 0.0196, 0.821, 0.6122], ["Ga", 0.1749, 0.6577, 0.7885], ["O", 0.8553, 0.5307, 0.8154], ["Ga", 0.6534, 0.2528, 0.2026], ["Ga", 0.2486, 0.2339, 0.6261], ["O", 0.0418, 0.7539, 0.4728], ["N", 0.2916, 0.6484, 0.899], ["O", 0.3961, 0.2385, 0.5828], ["Ga", 0.642, 0.5274, 0.1315], ["N", 0.4469, 0.0606, 0.7604], ["Ga", 0.9426, 0.0287, 0.0152], ["N", 0.679, 0.6961, 0.5698], ["O", 0.6843, 0.0673, 0.8676], ["N", 0.185, 0.5702, 0.4338], ["O", 0.8181, 0.7278, 0.3535], ["O", 0.4385, 0.755, 0.452], ["O", 0.0903, 0.9648, 0.6003], ["N", 0.5786, 0.1964, 0.057], ["O", 0.8095, 0.2725, 0.8747], ["Ga", 0.6647, 0.1351, 0.4904], ["Ga", 0.709, 0.8555, 0.584], ["Ga", 0.0313, 0.8666, 0.8758], ["O", 0.6125, 0.9741, 0.4954], ["Ga", 0.5663, 0.9685, 0.8027], ["N", 0.5648, 0.323, 0.789], ["N", 0.0329, 0.7551, 0.7568], ["O", 0.2383, 0.3074, 0.3664], ["O", 0.4821, 0.7521, 0.6888], ["O", 0.1692, 0.4089, 0.1831], ["N", 0.8671, 0.8896, 0.559], ["O", 0.1576, 0.1546, 0.523], ["O", 0.1674, 0.9177, 0.3814], ["Ga", 0.3382, 0.9097, 0.2176], ["Ga", 0.8028, 0.9757, 0.8017], ["O", 0.2118, 0.1466, 0.7493], ["Sc", 0.4574, 0.6868, 0.2921], ["Ga", 0.8405, 0.3388, 0.522], ["Ga", 0.2049, 0.238, 0.2174], ["Ga", 0.1794, 0.3957, 0.7778], ["Ga", 0.0261, 0.5379, 0.4669], ["Ga", 0.6806, 0.0688, 0.0189]]}, "run_times": ["r²SCAN and HSE06 on the channel's crystal in our DFT code (8 atoms): 8 s on 16 vCPUs (Intel Xeon).", "melt, quench and vibrations of the glass with PET-MAD, 6 runs (129 atoms): 952 to 2,418 s each on 4 vCPUs (AMD EPYC, Intel Xeon).", "r²SCAN relaxation of the glass in our DFT code, 6 runs (129 atoms): 241 to 746 s each on 16 vCPUs (AMD EPYC, Intel Xeon).", "levels of the glass in our DFT code, once with HSE06 and twice with dielectric-dependent PBE0, 6 runs (129 atoms): 669 to 1,073 s each on 16 vCPUs (AMD EPYC, Intel Xeon).", "melt and quench of the insulator on the channel with PET-MAD, 10 runs (296 atoms): 931 to 2,031 s each on 16 vCPUs (AMD EPYC, Intel Xeon).", "r²SCAN relaxation of the stack in our DFT code, 10 runs (392 atoms): 174 to 614 s each on 16 vCPUs (AMD EPYC, Intel Xeon)."]}